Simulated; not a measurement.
{"formula": "MnB", "space_group": "Pnma", "property": "Raman spectrum", "method": {"name": "harmonic modes at Γ, from force constants by displacements in r²SCAN", "program": "The DFT code, with our own scripts for the modes and their symmetries", "known_error": "In our tests on 8 metals, half of 23 measured Raman lines were met within 2.1%, but three were 13 to 15% off."}, "notes": ["The lines' areas aren't calculated.", "Scattering by magnons is left out.", "The k-points can move a metal's low modes far: in our tests a denser mesh raised one by half in one metal, and made a large imaginary one real in another.", "The remaining notes are on the crystal's structure and ground state.", "r²SCAN can give a metal moments that are too large, or that the real one lacks, and can choose the wrong order."], "caution": "Some of these results are doubtful; see the notes after them.", "structure": {"cell": {"a": 5.482, "b": 2.957, "c": 4.107}, "sites": [["Mn", "4c", 0.1748, 0.25, 0.1225], ["B", "4c", 0.0339, 0.25, 0.6161]], "relaxed_in": "r²SCAN", "starting_structure": "a measured one from the Crystallography Open Database"}, "values": {"lines_allowed_by_symmetry": 12, "strongest_line_cm-1": null, "strongest_line_percent_of_area": null, "strongest_line_efficiency_1e-9_per_cm_per_sr": null, "total_efficiency_1e-9_per_cm_per_sr": null, "lines": [{"frequency_cm-1": 252, "symmetry": "B3g", "kinetic_energy_and_motion": "Mn 100%"}, {"frequency_cm-1": 257, "symmetry": "Ag", "kinetic_energy_and_motion": "Mn 99%"}, {"frequency_cm-1": 274, "symmetry": "Ag", "kinetic_energy_and_motion": "Mn 100%"}, {"frequency_cm-1": 287, "symmetry": "B1g", "kinetic_energy_and_motion": "Mn 98%"}, {"frequency_cm-1": 304, "symmetry": "B2g", "kinetic_energy_and_motion": "Mn 99%"}, {"frequency_cm-1": 339, "symmetry": "B2g", "kinetic_energy_and_motion": "Mn 98%"}, {"frequency_cm-1": 561, "symmetry": "Ag", "kinetic_energy_and_motion": "B 99%"}, {"frequency_cm-1": 616, "symmetry": "B2g", "kinetic_energy_and_motion": "B 99%"}, {"frequency_cm-1": 641, "symmetry": "B2g", "kinetic_energy_and_motion": "B 98%; stretches B–B"}, {"frequency_cm-1": 642, "symmetry": "Ag", "kinetic_energy_and_motion": "B 99%; stretches B–B"}, {"frequency_cm-1": 772, "symmetry": "B1g", "kinetic_energy_and_motion": "B 98%; stretches B–B"}, {"frequency_cm-1": 776, "symmetry": "B3g", "kinetic_energy_and_motion": "B 100%; stretches B–B"}], "optical_modes_by_where_symmetry_allows_them": {"Raman": "4Ag + 2B1g + 4B2g + 2B3g", "infrared": "3B1u + B2u + 3B3u", "neither Raman nor infrared": "2Au"}}, "ground_state": {"method": "r²SCAN", "program": "dft", "energy_above_hull_meV_per_atom": 0, "magnetic_order": "ferromagnetic"}, "notes_on_the_results": {"notes": ["In r²SCAN the crystal has no gap, so any laser would be in resonance.", "A separate calculation of its harmonic spectrum, by frozen waves, found no imaginary mode at its own wavevectors."]}, "run_times": {"this_property": ["r²SCAN finite-difference Γ-point phonons with their ground state (8 atoms, 1,296 k-points, spin-polarised): 4.8 min on 16 vCPUs (AMD EPYC)."]}}